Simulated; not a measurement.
{"formula": "YTe3", "space_group": "Cmcm", "property": "relaxed structure and ground state", "method": {"name": "PBE+D3", "program": "dft", "in_general": "The crystal is relaxed with density functional theory in a plane-wave PAW code, using PBE+D3, with spin. That is PBE, a GGA functional, with the D3(BJ) correction for dispersion forces. DFT starts from a learned potential's guess (PET-MAD or PET-OMat) where that lies near the starting structure, and from the starting structure too where the guess goes far. A few collinear magnetic orders are tried wherever a moment survives, and the relaxation keeps the starting symmetry unless such an order lowers it. All this is at 0 K, for perfectly ordered crystals, without zero-point energy, spin–orbit coupling or a Hubbard U."}, "values": {"volume_Å3_per_atom": 28.95, "density_g_per_cm3": 6.76, "formation_energy_eV_per_atom": -0.972, "band_gap_eV": 0.0, "magnetic_order": "none"}, "structure": {"cell": {"a": 4.234, "b": 25.165, "c": 4.347}, "sites": [["Y", "4c", 0, 0.1688, 0.25], ["Te", "4c", 0, 0.2946, 0.25], ["Te", "4c", 0, 0.5704, 0.25], ["Te", "4c", 0, 0.929, 0.25]], "relaxed_in": "PBE+D3", "starting_structure": "a calculated one from the Materials Project", "before_relaxation": {"space_group": "Cmcm", "cell": {"a": 4.337, "b": 26.363, "c": 4.338}, "sites": [["Y", "4c", 0, 0.1716, 0.25], ["Te", "4c", 0, 0.2932, 0.25], ["Te", "4c", 0, 0.5756, 0.25], ["Te", "4c", 0, 0.9244, 0.25]]}}, "notes_on_the_results": {"notes": ["Relaxed YTe₃: space group Cmcm, 8 atoms in the primitive cell, 28.95 Å³ per atom, 6.76 g/cm³", "Neighbours: Y has 9 Te (5 at 3.17, 2 at 3.26 and 2 at 3.28 Å). Te1 has 5 Y at 3.17 Å. Te2 has 4 Te at 3.03 Å and 2 Y at 3.26 Å. Te3 has 4 Te at 3.03 Å and 2 Y at 3.28 Å.", "The strongest bonds, judged by their lengths, form layers, and the shortest contact between those is Te–Te at 4.14 Å.", "Formation energy: −0.972 eV per atom, from hcp Y (space group P6_3/mmc) and trigonal Te (space group P3_121).", "Magnetism: no moments. No lower state came from starting with parallel spins.", "Band gap (PBE+D3): none, so it is a metal. The density of states at the Fermi level, averaged over about 0.1 eV, is 0.24 per eV per atom."]}, "run_times": {"this_calculation": ["PBE+D3 single point, 4 runs (8 atoms): from 6 s (42 k-points, spin-polarised) to 10 s (160 k-points, spin-polarised, light settings) on 4 vCPUs (AMD EPYC), summing to 30 s.", "PBE+D3 relaxation (8 atoms, 144 k-points, 7 steps): 16 s on 4 vCPUs (AMD EPYC).", "PBE+D3 relaxation (8 atoms, 480 k-points, 6 steps): 8 s on 16 vCPUs (AMD EPYC).", "PBE+D3 single point with band energies (8 atoms, 243 k-points, bands at 179 k-points): 10 s on 16 vCPUs (AMD EPYC).", "s-dftd3, D3 dispersion energies at several volumes (8 atoms): 1 s on 4 vCPUs (Intel Xeon).", "Together these used 7.9 vCPU-minutes."]}}